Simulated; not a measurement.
{"series": "Permittivity and gap: rutile TiO₂ with n times 2 Al for Ti and 1 O vacancy, in the lowest arrangement found, as a (101) film at −1% biaxial strain", "what_changes": "the share", "about": "These values are gathered from the members' own records, and the series may have further members that aren't given here. A pair of members is compared in the methods that have both. The methods disagree on it if two put it in opposite orders, each by more than any stated margin, and it's otherwise too close to tell if one is within that margin. Signs are counted likewise. A percentage is null where the mean size is within the margin. Agreement between methods doesn't show that they're right.", "quantities": [{"quantity": "1000 over the static permittivity normal to the film", "methods_and_checks": [{"for": ["n = 0"], "about": "DFT in VASP at 0 K, in small ordered cells, from structures that the learned potential PET-MAD proposed. Each functional has its own relaxations. A ferroelectric cell's permittivity is that of one frozen domain. So a dopant or strain that makes it more polar can lower it here, and yet raise it at room temperature, by bringing the Curie point nearer. No such permittivity has a check against measurements. Of the checks against measurements that bear on such cells, r²SCAN+rVV10 passed 1 and missed 3, as the members' records say. Undoped rutile TiO₂ is much too soft here. Its permittivity in r²SCAN+rVV10 is about 270 along a and 440 along c, against a measured 90 and 167 at room temperature, and 115 and 251 at 4 K (Samara and Peercy). So it probably turns polar too readily with strain or dopants. In PBEsol even the stress-free crystal distorts, by its vibration at (½, ½, ¼), which the real one doesn't."}, {"for": ["n = 1 in 16 formula units, Ti₁₄Al₂O₃₁", "n = 1 in 8 formula units, Ti₆Al₂O₁₅"], "about": "DFT in VASP at 0 K, in small ordered cells, from structures that the learned potential PET-MAD proposed. Each functional has its own relaxations. A ferroelectric cell's permittivity is that of one frozen domain. So a dopant or strain that makes it more polar can lower it here, and yet raise it at room temperature, by bringing the Curie point nearer. No such permittivity has a check against measurements. Of the checks against measurements that bear on such cells, r²SCAN+rVV10 passed 1 and missed 4, as the members' records say. It missed the check of changes with doping and alloying. A doped cell is one arrangement in one shape of cell, either of which can decide the sign of a change. Undoped rutile TiO₂ is much too soft here. Its permittivity in r²SCAN+rVV10 is about 270 along a and 440 along c, against a measured 90 and 167 at room temperature, and 115 and 251 at 4 K (Samara and Peercy). So it probably turns polar too readily with strain or dopants. In PBEsol even the stress-free crystal distorts, by its vibration at (½, ½, ¼), which the real one doesn't."}], "members": [{"member": "n = 0", "note": "Its own record lists a doubt.", "r²SCAN+rVV10": 3.1, "LDA": 3.9}, {"member": "n = 1 in 16 formula units, Ti₁₄Al₂O₃₁", "note": "By formal charges, its ions' shifts give a polarisation in µC/cm² of 7.6 in r²SCAN+rVV10, 8.4 in PBEsol and 7.8 in the LDA. Its own record lists a doubt.", "r²SCAN+rVV10": 3.3, "LDA": 4.3}, {"member": "n = 1 in 8 formula units, Ti₆Al₂O₁₅", "note": "As the cell repeats, its added Al atoms form endless sheets of sites under 4.7 Å apart. By formal charges, its ions' shifts give a polarisation in µC/cm² of 11.2 in r²SCAN+rVV10, 12.5 in PBEsol and 10.4 in the LDA.", "r²SCAN+rVV10": 17.3, "LDA": 17.3}], "agreement": {"margin": 0.4, "all methods": {"on_each_member's_sign": {"agree": 2, "disagree": 0, "too_close_to_tell": 1}, "on_each_pair's_order": {"agree": 2, "disagree": 0, "too_close_to_tell": 1}}, "LDA against r²SCAN+rVV10": {"on_each_member's_sign": {"agree": 3, "disagree": 0}, "on_each_pair's_order": {"agree": 2, "disagree": 0, "too_close_to_tell": 1}, "mean_difference": 0.6, "mean_absolute_difference_as_percent_of_the_mean_size": 7.6, "mean_absolute_difference_in_changes_between_members_as_percent_of_their_mean_size": 7.0}}}, {"quantity": "1000 over the mean static permittivity"}, {"quantity": "the permittivity between fields of ±1 MV/cm normal to the film", "methods_and_checks": [{"for": ["n = 0"], "about": "DFT in VASP at 0 K, in small ordered cells, from structures that the learned potential PET-MAD proposed. Each functional has its own relaxations. Of the checks against measurements that bear on such cells, r²SCAN+rVV10 passed none and missed 1, as the members' records say."}, {"for": ["n = 1 in 16 formula units, Ti₁₄Al₂O₃₁", "n = 1 in 8 formula units, Ti₆Al₂O₁₅"], "about": "DFT in VASP at 0 K, in small ordered cells, from structures that the learned potential PET-MAD proposed. Each functional has its own relaxations. Of the checks against measurements that bear on such cells, r²SCAN+rVV10 passed none and missed 1, as the members' records say. A doped cell is one arrangement in one shape of cell, either of which can decide the sign of a change."}], "members": [{"member": "n = 0", "note": "Its own record lists a doubt.", "r²SCAN+rVV10": 252.0, "LDA": 220.0}, {"member": "n = 1 in 16 formula units, Ti₁₄Al₂O₃₁", "note": "The field switches it in PBEsol. Its own record lists a doubt.", "r²SCAN+rVV10": 174.0, "LDA": 163.0}, {"member": "n = 1 in 8 formula units, Ti₆Al₂O₁₅", "note": "As the cell repeats, its added Al atoms form endless sheets of sites under 4.7 Å apart.", "r²SCAN+rVV10": 57.3, "LDA": 57.3}], "agreement": {"margin": 6.6, "all methods": {"on_each_member's_sign": {"agree": 3, "disagree": 0}, "on_each_pair's_order": {"agree": 3, "disagree": 0}}, "LDA against r²SCAN+rVV10": {"on_each_member's_sign": {"agree": 3, "disagree": 0}, "on_each_pair's_order": {"agree": 3, "disagree": 0}, "mean_difference": -14.3, "mean_absolute_difference_as_percent_of_the_mean_size": 8.9, "mean_absolute_difference_in_changes_between_members_as_percent_of_their_mean_size": 16.4}}}, {"quantity": "the gap, in eV", "methods_and_checks": [{"for": ["n = 0"], "about": "DFT in VASP at 0 K, in small ordered cells, from structures that the learned potential PET-MAD proposed. Each functional has its own relaxations, but for the hybrids and any G₀W₀, which are on the r²SCAN+rVV10 structures. Of the checks against measurements that bear on such cells, HSE06 passed 1 and missed none, as the members' records say."}, {"for": ["n = 1 in 16 formula units, Ti₁₄Al₂O₃₁", "n = 1 in 8 formula units, Ti₆Al₂O₁₅"], "about": "DFT in VASP at 0 K, in small ordered cells, from structures that the learned potential PET-MAD proposed. Each functional has its own relaxations, but for the hybrids and any G₀W₀, which are on the r²SCAN+rVV10 structures. Of the checks against measurements that bear on such cells, HSE06 passed 1 and missed none, as the members' records say. A doped cell is one arrangement in one shape of cell, either of which can decide the sign of a change."}], "members": [{"member": "n = 0", "note": "Its own record lists a doubt.", "r²SCAN+rVV10": 2.22, "LDA": 1.84, "HSE06": 3.42, "dielectric-dependent hybrid": 3.0, "G₀W₀": 3.55}, {"member": "n = 1 in 16 formula units, Ti₁₄Al₂O₃₁", "note": "Its own record lists a doubt.", "r²SCAN+rVV10": 2.32, "LDA": 1.93, "HSE06": 3.52, "dielectric-dependent hybrid": 3.31}, {"member": "n = 1 in 8 formula units, Ti₆Al₂O₁₅", "note": "As the cell repeats, its added Al atoms form endless sheets of sites under 4.7 Å apart.", "r²SCAN+rVV10": 2.59, "LDA": 2.16, "HSE06": 3.83, "dielectric-dependent hybrid": 3.8}], "agreement": {"margin": 0.02, "all methods": {"on_each_member's_sign": {"agree": 3, "disagree": 0}, "on_each_pair's_order": {"agree": 3, "disagree": 0}}, "LDA against r²SCAN+rVV10": {"on_each_member's_sign": {"agree": 3, "disagree": 0}, "on_each_pair's_order": {"agree": 3, "disagree": 0}, "mean_difference": -0.4, "mean_absolute_difference_as_percent_of_the_mean_size": 16.8, "mean_absolute_difference_in_changes_between_members_as_percent_of_their_mean_size": 13.5}, "HSE06 against r²SCAN+rVV10": {"on_each_member's_sign": {"agree": 3, "disagree": 0}, "on_each_pair's_order": {"agree": 3, "disagree": 0}, "mean_difference": 1.21, "mean_absolute_difference_as_percent_of_the_mean_size": 51.1, "mean_absolute_difference_in_changes_between_members_as_percent_of_their_mean_size": 10.8}, "dielectric-dependent hybrid against r²SCAN+rVV10": {"on_each_member's_sign": {"agree": 3, "disagree": 0}, "on_each_pair's_order": {"agree": 3, "disagree": 0}, "mean_difference": 0.993, "mean_absolute_difference_as_percent_of_the_mean_size": 41.8, "mean_absolute_difference_in_changes_between_members_as_percent_of_their_mean_size": 116.2}}}]}